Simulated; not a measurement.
{"material": "Cu(001) on B-ended Mo₂B(001) (CuAl₂ structure)", "family": "metal films on borides", "design": {"metal": "Cu(001)", "substrate": "Mo2B(001):B"}, "interface": "Cu(001) on B-ended Mo₂B(001) (CuAl₂ structure)", "metal_structure": "fcc", "model": "A clean film on a clean face, at 0 K. It is strained to a common cell with at least six of its atoms to a layer, and never to a smaller one or a multiple of that, even where the two lattices match, so it usually meets the face at many different sites. The work of adhesion is the work to part them, or twice the metal's surface energy if that is less. The contact angle follows from it by the Young–Dupré equation.", "method": "r²SCAN+rVV10 with PAW at 450 eV, in the DFT code. The learned potential PET-MAD searched for the face's reconstruction and the film's placing, and DFT relaxed the lowest that it found, with the ceramic's lower half held and the film's outer layers rigid. There is no dipole correction. Each material's crystal and surface energy, and an insulator's band edges, were calculated once beforehand, and aren't among this design's timed runs.", "check_against_measurements": {"summary": "The work of adhesion was compared with published wetting, mostly read at second hand (Samsonov 1973, Passerone 2006 and 2007, and others). Nearly all is of liquid drops, whose works were divided by 0.78, the median ratio of the liquids' measured tensions to the calculated surface energies. On 18 pairs, changes were 1.21 J/m² off, against 1.36 for predicting none. All 18 were calculated to wet fully, though 13 were measured at over 90°, perhaps on oxidised faces. Each value is then twice the metal's surface energy, whatever the substrate. With one disputed pair, Cu on TiB₂, the method is no better than predicting no change. The height is unchecked. Those pairs are all on TiB₂, ZrB₂ and HfB₂, so the other borides are unchecked, as are films of Sb, Bi and compounds.", "properties": {"work of adhesion": {"bar": "missed, with an error in a change of 1.21 J/m² where at most 0.45 was allowed, and 55% of signs right where 80% were needed", "least_change_taken_as_resolved": "1.3 J/m²"}}}, "known_limit": "The work to part is the strained film's, while the metal's surface energy is the unstrained one. The contact angle, the cap on the work of adhesion and any interface energy therefore mix the two, and may be biased where the strain changes the film's area by over 5%, as it does in this cell. The size of that bias wasn't calculated.", "warnings": ["This face's ending names its highest atoms, or an ionic crystal's highest cation, which needn't make up its whole outer plane."], "work_of_adhesion_J_per_m2": 3.54, "work_to_part_J_per_m2": 3.54, "work_to_part_before_sides_relax_J_per_m2": 4.04, "work_to_part_by_PET_MAD_J_per_m2": 3.02, "given_back_as_sides_relax_J_per_m2": {"film": 0.32, "ceramic": 0.17}, "contact_angle_degrees": 41, "metal_surface_energy_J_per_m2": 2.02, "ceramic_surface_energy_mean_of_both_faces_J_per_m2": 3.36, "first_layer_above_highest_ceramic_atom_angstrom": 1.28, "first_layer_to_nearest_ceramic_atom": {"Cu–Mo": {"least_angstrom": 2.65, "mean_angstrom": 2.72, "film_atoms": 9, "film_atoms_near_the_least": 8, "near_means_within_angstrom": 0.35}, "Cu–B": {"least_angstrom": 1.92, "mean_angstrom": 2.13, "film_atoms": 9, "film_atoms_near_the_least": 9, "near_means_within_angstrom": 0.35}}, "in_the_top_angstrom_of_a_cell_of_the_bare_face": "2 B and 4 Mo", "area_angstrom2": 61.2, "film_principal_strains": [0.0353, 0.0353], "angle_as_laid_between_film_shortest_in_plane_bond_and_face_shortest_repeat_degrees": 45.0, "k_mesh": [3, 3, 1], "crystals": ["Mo₂B is indexed in I4/mcm, with a = 5.530 Å, c = 4.740 Å, as DFT relaxed it. It started from the Crystallography Open Database's entry 1511240, which PET-MAD relaxed first."], "structure_relaxed_by_PET_MAD": {"cell_angstrom": [[5.53, 5.53, 0.0], [-5.53, 5.53, 0.0], [0.0, 0.0, 25.705]], "elements": ["Mo", "Mo", "Mo", "Mo", "Mo", "Mo", "Mo", "Mo", "B", "B", "B", "B", "Mo", "Mo", "Mo", "Mo", "Mo", "Mo", "Mo", "Mo", "B", "B", "B", "B", "Mo", "Mo", "Mo", "Mo", "Mo", "Mo", "Mo", "Mo", "B", "B", "B", "B", "Mo", "Mo", "Mo", "Mo", "Mo", "Mo", "Mo", "Mo", "B", "B", "B", "B", "Cu", "Cu", "Cu", "Cu", "Cu", "Cu", "Cu", "Cu", "Cu", "Cu", "Cu", "Cu", "Cu", "Cu", "Cu", "Cu", "Cu", "Cu", "Cu", "Cu", "Cu", "Cu", "Cu", "Cu", "Cu", "Cu", "Cu", "Cu", "Cu", "Cu", "Cu", "Cu", "Cu", "Cu", "Cu", "Cu"], "positions_angstrom": [[-1.894, 6.528, 5.507], [3.636, 6.528, 5.507], [0.992, 1.898, 5.504], [0.992, 7.428, 5.504], [1.894, 4.54, 5.502], [-3.636, 4.54, 5.502], [-0.991, 9.163, 5.5], [-0.991, 3.633, 5.5], [2.765, 2.768, 6.698], [-2.765, 2.768, 6.698], [-0.0, 11.059, 6.406], [-0.0, 5.529, 6.406], [0.936, 3.733, 7.783], [0.936, 9.263, 7.783], [3.732, 4.594, 7.783], [-1.798, 4.594, 7.783], [-0.935, 7.329, 7.784], [-0.935, 1.799, 7.784], [-3.731, 6.465, 7.784], [1.799, 6.465, 7.784], [2.765, 2.765, 8.983], [-2.765, 2.765, 8.983], [0.0, 0.0, 8.982], [-0.0, 5.53, 8.982], [-1.826, 6.47, 10.201], [3.694, 6.484, 10.19], [0.953, 1.837, 10.192], [0.94, 7.356, 10.204], [1.824, 4.588, 10.206], [-3.696, 4.576, 10.192], [-0.954, 9.226, 10.19], [-0.942, 3.706, 10.202], [-0.001, -0.002, 11.354], [-0.0, 5.528, 11.422], [2.766, 2.765, 11.442], [-2.765, 2.765, 11.443], [0.94, 3.706, 12.552], [0.898, 9.216, 12.533], [3.686, 4.631, 12.536], [-1.823, 4.588, 12.552], [-0.943, 7.352, 12.548], [-0.901, 1.844, 12.533], [-3.685, 6.427, 12.527], [1.822, 6.47, 12.549], [2.762, 2.76, 13.348], [-2.767, 2.763, 13.351], [0.0, 0.002, 13.144], [-0.002, 5.529, 13.554], [1.564, 13.145, 14.904], [3.693, 11.568, 14.776], [-0.504, 14.756, 14.783], [-0.01, 11.047, 15.065], [2.091, 9.486, 14.908], [-2.095, 12.635, 14.911], [3.956, 14.482, 14.906], [6.038, 12.898, 14.773], [1.836, 16.089, 14.78], [1.794, 14.707, 16.756], [3.708, 12.934, 16.761], [5.521, 11.061, 16.585], [-0.13, 12.942, 16.664], [1.881, 11.176, 16.665], [3.643, 9.247, 16.76], [-1.901, 10.933, 16.664], [0.111, 9.161, 16.665], [1.87, 7.334, 16.758], [1.832, 12.9, 18.425], [3.675, 11.056, 18.425], [-0.011, 14.743, 18.425], [-0.011, 11.056, 18.425], [1.832, 9.213, 18.425], [-1.855, 12.9, 18.425], [3.675, 14.743, 18.425], [5.519, 12.9, 18.425], [1.832, 16.586, 18.425], [1.832, 14.743, 20.205], [3.675, 12.9, 20.205], [5.519, 11.056, 20.205], [-0.011, 12.9, 20.205], [1.832, 11.056, 20.205], [3.675, 9.213, 20.205], [-1.855, 11.056, 20.205], [-0.011, 9.213, 20.205], [1.832, 7.369, 20.205]]}, "structure_relaxed_by_DFT": {"cell_angstrom": [[5.53, 5.53, 0.0], [-5.53, 5.53, 0.0], [0.0, 0.0, 25.705]], "elements": ["Mo", "Mo", "Mo", "Mo", "Mo", "Mo", "Mo", "Mo", "B", "B", "B", "B", "Mo", "Mo", "Mo", "Mo", "Mo", "Mo", "Mo", "Mo", "B", "B", "B", "B", "Mo", "Mo", "Mo", "Mo", "Mo", "Mo", "Mo", "Mo", "B", "B", "B", "B", "Mo", "Mo", "Mo", "Mo", "Mo", "Mo", "Mo", "Mo", "B", "B", "B", "B", "Cu", "Cu", "Cu", "Cu", "Cu", "Cu", "Cu", "Cu", "Cu", "Cu", "Cu", "Cu", "Cu", "Cu", "Cu", "Cu", "Cu", "Cu", "Cu", "Cu", "Cu", "Cu", "Cu", "Cu", "Cu", "Cu", "Cu", "Cu", "Cu", "Cu", "Cu", "Cu", "Cu", "Cu", "Cu", "Cu"], "positions_angstrom": [[-1.894, 6.528, 5.507], [3.636, 6.528, 5.507], [0.992, 1.898, 5.504], [0.992, 7.428, 5.504], [1.894, 4.54, 5.502], [-3.636, 4.54, 5.502], [-0.991, 9.163, 5.5], [-0.991, 3.633, 5.5], [2.765, 2.768, 6.698], [-2.765, 2.768, 6.698], [-0.0, 11.059, 6.406], [-0.0, 5.529, 6.406], [0.936, 3.733, 7.783], [0.936, 9.263, 7.783], [3.732, 4.594, 7.783], [-1.798, 4.594, 7.783], [-0.935, 7.329, 7.784], [-0.935, 1.799, 7.784], [-3.731, 6.465, 7.784], [1.799, 6.465, 7.784], [2.765, 2.765, 8.983], [-2.765, 2.765, 8.983], [0.0, 0.0, 8.982], [0.0, 5.53, 8.982], [-1.825, 6.469, 10.169], [3.705, 6.485, 10.161], [0.955, 1.825, 10.16], [0.938, 7.355, 10.17], [1.825, 4.592, 10.169], [-3.705, 4.575, 10.16], [-0.956, 9.236, 10.161], [-0.938, 3.705, 10.169], [-0.0, 0.0, 11.305], [-0.0, 5.531, 11.362], [2.765, 2.766, 11.403], [-2.765, 2.765, 11.402], [0.931, 3.704, 12.513], [0.907, 9.212, 12.514], [3.682, 4.623, 12.518], [-1.827, 4.598, 12.513], [-0.933, 7.358, 12.514], [-0.907, 1.849, 12.516], [-3.681, 6.437, 12.513], [1.826, 6.463, 12.514], [2.763, 2.764, 13.32], [-2.765, 2.766, 13.32], [0.001, 0.001, 13.118], [-0.001, 5.531, 13.549], [1.524, 13.172, 14.848], [3.697, 11.572, 14.747], [-0.518, 14.761, 14.747], [-0.009, 11.054, 15.034], [2.111, 9.524, 14.851], [-2.119, 12.592, 14.851], [3.988, 14.473, 14.855], [6.037, 12.888, 14.748], [1.823, 16.078, 14.749], [1.793, 14.698, 16.702], [3.721, 12.944, 16.704], [5.523, 11.057, 16.554], [-0.148, 12.945, 16.609], [1.882, 11.199, 16.609], [3.636, 9.255, 16.703], [-1.897, 10.916, 16.61], [0.135, 9.167, 16.61], [1.882, 7.328, 16.703], [1.836, 12.9, 18.358], [3.68, 11.057, 18.358], [-0.007, 14.743, 18.358], [-0.007, 11.057, 18.358], [1.836, 9.213, 18.358], [-1.85, 12.9, 18.358], [3.68, 14.743, 18.358], [5.523, 12.9, 18.358], [1.836, 16.587, 18.358], [1.836, 14.744, 20.138], [3.68, 12.9, 20.138], [5.523, 11.057, 20.138], [-0.007, 12.9, 20.138], [1.836, 11.057, 20.138], [3.68, 9.213, 20.138], [-1.85, 11.057, 20.138], [-0.007, 9.213, 20.138], [1.836, 7.37, 20.138]]}, "notes_on_the_results": {"warnings": ["The ceramic's top, from which the height is taken, is at its highest B, and 0.33 Å above the bare face's. Of the atoms in its outer 1 Å, 1 of 4 B has risen by 0.34 Å. The rest have kept their heights within 0.1 Å."]}, "run_times": ["search of a film's placings with PET-MAD (84 atoms): 69 s on 16 vCPUs (AMD EPYC).", "r²SCAN+rVV10 relaxation of a slab, 5 runs (36 to 84 atoms): 31 to 190 s each on 16 vCPUs (AMD EPYC)."]}